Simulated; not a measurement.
{"formula": "TaNbPt14", "space_group": "P4/mmm", "property": "optical response and colour of a metal", "method": {"name": "r²SCAN", "program": "dft", "known_error": "In our tests on 21 metals, its reflectance near 633 nm missed the measured one by 4 percentage points in the median, but by 19 to 28 in copper, TiN and AuAl₂, and in an earlier test by 38 in VN."}, "notes": ["The spectrum is that of independent particles, without local fields or spin–orbit coupling. The free electrons' damping isn't calculated, but taken as 0.1 eV. The transitions between bands are smeared by 0.1 eV, and their lifetimes, which would smooth peaks and dips, are left out.", "A reflectance is a flat surface's at normal incidence, and the colour is that of its mirror reflection in daylight. They and ε are means over polarisations. The film is free-standing and has that mean ε, and the sunlight is AM1.5G. The sphere is far smaller than the wavelength, and a value for a range is a mean over photon energy.", "The lowest plasmon is taken as the first energy at which ε₁ rises through zero with an ε₂ under 2, or under 5 if that zero is sharp."], "values": {"unscreened_plasma_energy_of_free_electrons_eV": 4.66, "least_unscreened_plasma_energy_over_polarisations_eV": 3.56, "polarisation_of_plasmon_and_onset": "across c", "lowest_plasmon_eV": null, "interband_onset_eV": null, "reflectance_percent": {"450 nm": 62, "550 nm": 67, "633 nm": 69, "650 nm": 69}, "permittivity_at_633_nm": {"ε1": -12, "ε2": 37}, "interband_ε2": {"0.5 eV": 89, "0.75 eV": 65, "1 eV": 42, "1.25 eV": 52, "1.5 eV": 66, "2 eV": 35, "3 eV": 20, "5 eV": 7.3}, "plasmonic_quality_−ε1/ε2_at_633_nm": 0.33, "colour_CIELAB": {"L*": 86, "a*": 0, "b*": 4, "C*": 4}, "sunlight_absorbed_by_an_opaque_piece_percent": 32, "daylight_through_a_10_nm_film_percent": 13, "width_of_hyperbolic_range_eV": 0.0, "absorption_of_a_small_sphere_in_water_um2_per_um3": {"400 to 700 nm": 10, "700 to 1350 nm": 2.5}, "mean_interband_ε2_from_800_to_2500_nm": 60}, "structure": {"cell": {"a": 5.581, "c": 7.949}, "sites": [["Ta", "1a", 0, 0, 0], ["Nb", "1c", 0.5, 0.5, 0], ["Pt", "1b", 0, 0, 0.5], ["Pt", "1d", 0.5, 0.5, 0.5], ["Pt", "2e", 0, 0.5, 0.5], ["Pt", "2f", 0, 0.5, 0], ["Pt", "8r", 0.2498, 0.2498, 0.242]], "relaxed_in": "r²SCAN", "starting_structure": "a calculated one from the Alexandria database"}, "ground_state": {"method": "r²SCAN", "program": "dft", "energy_above_hull_meV_per_atom": 40, "magnetic_order": "none"}, "notes_on_the_results": {"notes": ["The free electrons' plasma energy is 4.66 eV (5.1 across c and 3.6 along c). The plasmon is given for light polarised across c, where the crystal conducts best. That polarisation's ε₁ first rises through zero at 1.10 eV, but with an ε₂ of 44 that is too damped to count as a plasmon. That polarisation has no plasmon up to 24 eV.", "Up to 8 eV, the mean ε₂ of the transitions between bands has a local peak of 70 at 1.4 eV. For light polarised across c, the ε₂ of the transitions between bands is already over 1 at 0.3 eV, the lowest energy that is looked at, so no onset is given.", "At 633 nm, depending on the polarisation, it reflects 68% across c and 71% along c, a contrast of 4 points by the unrounded values.", "The absorption of a small sphere of it in water has no strong, clear peak between 0.5 and 5 eV, but rises to 70 μm² per μm³ by 5 eV. The sphere's plasmon needs ε₁ near −3.5 and a small ε₂.", "From 0.42 eV to 1.10 eV, ε₁ is negative for one polarisation and positive for another, and that is the widest of several such stretches. But to count as hyperbolic it has to be larger in size than ε₂ in both, and no such range is 0.05 eV wide. Within that stretch it comes nearest at 0.93 eV, where ε is −18 + 51i across c and 17 + 45i along c."]}, "run_times": {"this_property": ["r²SCAN single point with independent-particle optics (16 atoms, 256 k-points, 297 bands, k·p interpolation between the k-points): 6.5 min on 4 vCPUs (Intel Xeon)."]}}